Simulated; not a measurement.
{"formula": "Sr2BiIrO6", "space_group": "R-3", "property": "magnetic ground state among collinear orders", "method": {"name": "r²SCAN", "program": "dft", "known_error": "On insulators without a U in our tests, it told rightly whether a magnet has a net moment or is an antiferromagnet in 124 of 135, missed measured ordered moments by 0.4 μB on average, and gave an order to 9 of 22 that really have none. Its competing phases and elements may have used one too. Put on one zero, their energies agreed within 0.13 meV per atom in nine of ten, but about one magnetic run in fifty ended in another state."}, "notes": ["The moments are spins alone, and a site's is that within a sphere whose radius is about 0.4 of its atom's shortest bond. That holds only a third to three quarters of a 4d or 5d ion's spin.", "The values with spin–orbit coupling rest on a further run, with no atom moved and the spins started along c. All the others leave it out.", "With spin–orbit coupling a gap in r²SCAN is usually too narrow, so it needn't be nearer the real one than the gap without.", "The magnetic orders were compared without spin–orbit coupling, which is strong on Ir, and can change which is lowest."], "caution": "Some of these results are doubtful; see the notes after them.", "values": {"magnetic_order": "antiferromagnetic", "kind_of_order_is_decided_in_this_method": true, "net_moment_μB_per_formula_unit": 0.0, "site_moments_μB": {"Ir": [0.81, -0.81], "O": [0.09, -0.09]}, "with_spin_orbit": {"sizes_of_spin_moments_μB": {"Ir": 0.61}}, "without_it_on_the_same_k_points": {"sizes_of_spin_moments_μB": {"Ir": 0.81}}, "list_of_orders": [{"order": "the ground state's order (spins opposed in all of the Ir–Ir pairs at 5.76 Å)", "energy_meV_per_magnetic_atom": -18.3}, {"order": "spins opposed in 1/3 of the Ir–Ir pairs at 5.76 Å", "energy_meV_per_magnetic_atom": -15.1}, {"order": "spins opposed in 5/6 of the Ir–Ir pairs at 5.76 Å", "energy_meV_per_magnetic_atom": -12.5}, {"order": "spins opposed in 2/3 of the Ir–Ir pairs at 5.76 Å", "energy_meV_per_magnetic_atom": -5.9}, {"order": "parallel spins", "energy_meV_per_magnetic_atom": 0}]}, "structure": {"cell": {"a": 5.995, "c": 13.779}, "sites": [["Sr", "6c", 0, 0, 0.2599], ["Bi", "3a", 0, 0, 0], ["Ir", "3b", 0, 0, 0.5], ["O", "18f", 0.0343, 0.432, 0.2475]], "relaxed_in": "r²SCAN", "starting_structure": "a calculated one, made by putting other elements into a structure from the Materials Project or the Crystallography Open Database and relaxing it with the learned potential PET-OMat"}, "ground_state": {"method": "r²SCAN", "program": "dft", "energy_above_hull_meV_per_atom": 52}, "notes_on_the_results": {"notes": ["By their coarse meshes of k-points, the list's energies can be several meV off.", "Spins are opposed in all of the Ir–Ir pairs at 5.75 Å and in none at 6.00 Å. The spins form alternating (001) layers, 4.6 Å apart.", "This is the lowest state found from eight collinear starts. The list's distances and energies, per Ir, are from rougher runs with fewer k-points, on the structure relaxed from parallel spins. With the two compared states relaxed and with the full k-points, this state lies 20 meV per Ir below parallel spins. The list leaves out the state without moments, which lies at +191.", "Without a U, the gap in r²SCAN of a compound with moments on an open d shell can be several times too narrow."]}}